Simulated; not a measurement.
{"fragment": "TiCpCl3", "formula": "TiC5H5Cl3", "covered_by": "CH3CH(CH2)CH3*, 4 in the cell, or 2.9 a nm²", "abbreviations": {"CH3CH(CH2)CH3": "isobutyl, C4H9", "Cp": "cyclopentadienyl, C5H5"}, "face": "Al₃Ti(110)", "about": "Part of a network of reactions for the thermal atomic layer deposition of Al3Ti on itself. The slab was cut from the crystal at rev-vdW-DF2's lattice (a = 3.833, c = 8.610 Å), and is 8.1 Å thick, with its lowest 57% of atoms held and Al outermost. In rev-vdW-DF2 it had the lowest surface energy of 23 endings of 9 low-index faces that aren't polar, each in its smallest cell, at chemical potentials midway between those of the film's equilibria with its two neighbouring solids. In rev-vdW-DF2's tests of this slab with Cl, CO and an adatom, a finer k-mesh than the energies' moved an energy of adsorption by up to 0.03 eV (1.9%), a wider cell (where the site was the same) by 0.007 eV (0.5%), and more held layers by 0.07 eV (4.5%), where the percentages are of those energies' mean size.", "method": "Plane-wave PAW DFT in our DFT code. rev-vdW-DF2 made the structures and vibrations, from starts that learned potentials proposed, and r²SCAN+rVV10, optB88-vdW and RPBE are single points on those structures. optB88-vdW is close kin to rev-vdW-DF2, so their agreement shows little. RPBE has no dispersion, so it binds large fragments too weakly, to the slab and to each other. A star marks what is adsorbed. Energies are electronic, with no zero-point energy unless they say so. PET-MAD ran with D3 dispersion. The slab is Al66Ti18, with its lowest 48 atoms held, in a cell of 1.40 nm² by 32.5 Å, with a dipole correction. Its k-mesh is 2×2 shifted for structures and 3×3 shifted for energies, which are extrapolated from a Gaussian smearing of 0.2 eV. Each energy had a search for lower electronic states. rev-vdW-DF2's also tested for a magnet, and the other methods have spin only where it found one. In a bond or a structure the slab's atoms are marked (s) and the layer's (l), and z is from the slab's highest atom under the layer alone. Atoms count as bonded within 1.22 times the sum of their covalent radii plus 0.1 Å, and hollows of different stacking aren't told apart. Wavenumbers are with the slab held still, so by the reduced mass the stretch of a bond to one of its atoms is too low, by up to about half where that atom is much the lighter. The layer is held still too, so the stretch of a heavy atom's bond to one of its light atoms can be several times too low. The layer's copies are spectators, and whatever the equation names is added to them. Every structure has that same count, which stay whole on the slab but are arranged anew, and its energy is taken against the layer alone, as its own search arranged it, which needn't be the lowest way. What is added can squeeze the spectators into the rest of a small cell, which can cost more than on a wide face at this coverage. Only a metal atom that is added, bare or in a complex, may bond to spectators, and not if one of its ligands is their like. Any other bond to one counts as another species, and so as another step. Whether such a layer would form, or last at a process's temperature, isn't tested here.", "the_layer_alone_in_rev-vdW-DF2": {"copies_by_their_bonds": {"C to 1 Al": 4}}, "known_errors": ["Against 9 binding energies of H, O and small molecules on Ru, Rh and Ir, derived from measurements, the mean absolute error was 0.33 eV (29% of the mean size) in rev-vdW-DF2, 0.49 (43%) in r²SCAN+rVV10, 0.33 (29%) in optB88-vdW and 0.29 (25%) in RPBE. In rev-vdW-DF2, all of them were too strong. RPBE's error is mostly that of NH₃ and two alkanes, which it binds too weakly or not at all. In rev-vdW-DF2, 7 differences between them of over 0.2 eV (0.61 on average) were 25% off, and 100% had the right sign. So rev-vdW-DF2 missed our pass mark (0.2 eV and 25%, with differences under 50% off and 85% right in sign). Trends between faces are barely tested. No measured case had a halogen, a precursor or a large ligand, or was on Mo or a compound.", "In all 26 whole reactions that were checked against tabulated enthalpies (of metal halides, carbonyls and RuO₄), all four methods put the way from the gaseous precursor to the film too far uphill, by a mean 1.6 to 1.9 eV a molecule (47% to 57% of the mean size). Their spread doesn't show this error, and how it's shared among the steps is unknown.", "That check is of clean faces. Among spectators only two values were checked, water's binding among O on Ru and CO's barrier to burning among O on Rh (with 0.44 of a layer, against the measured 0.5), and the mean absolute error was 0.18 eV (20% of the mean size) in rev-vdW-DF2, 0.33 (37%) in r²SCAN+rVV10, 0.18 (21%) in optB88-vdW and 0.27 (30%) in RPBE. These are too few for a pass.", "A lower arrangement may exist. A fragment that is no step's reactant has seldom had such a start.", "Of 161 random states and tops on covered faces, a search twice as long from another seed found one lower by over 0.1 eV for 29 (18%), by 1.12 eV at most, and only a higher one for 25. It found one for 1 of the 2 that had none.", "In 14 random cases with no spin in the narrower cells, VASP's r²SCAN+rVV10 gave the saddles' heights over their two ends within 0.008 eV of this program's on average (1.0% of their mean size), and 0.04 eV at worst."], "search": "The learned potential PET-MAD relaxed 56 starts, and then 32 changes to the lowest. The starts brought the free molecule down onto the layer or into a hole in it, or took its poses from the clean face, so a lower form may lie behind a barrier. Another learned potential relaxed the lowest again. DFT relaxed 7 of the proposed structures.", "reaction": "TiCpCl3(g) → TiCpCl3*", "its_energy_eV": {"covered": {"rev-vdW-DF2": -0.87, "r²SCAN+rVV10": -0.98, "optB88-vdW": -1.16, "RPBE": 0.76, "range": "1.92 eV, 204% of their mean size (0.29 eV without RPBE)", "signs": "differ, but only by RPBE's"}, "clean": {"rev-vdW-DF2": -0.92, "r²SCAN+rVV10": -1.12, "optB88-vdW": -1.07, "RPBE": -0.1}}, "rise_from_the_clean_face_eV": {"rev-vdW-DF2": 0.05, "r²SCAN+rVV10": 0.14, "optB88-vdW": -0.09, "RPBE": 0.87, "range": "0.96 eV, 334% of their mean size (0.23 eV without RPBE)", "signs": "differ"}, "in_rev-vdW-DF2": {"bonded": "Cl to 1 Al (×3)", "bonded_on_the_clean_face": "Cl to 1 Al (×2)", "bonds_to_the_slab_Å": {"Cl12–Al(s)": [2.65], "Cl13–Al(s)": [2.49], "Cl14–Al(s)": [2.57]}, "own_bonds_Å": {"Ti1–C2": 2.32, "Ti1–C4": 2.35, "C2–C4": 1.42, "Ti1–C6": 2.36, "C4–C6": 1.42, "Ti1–C8": 2.35, "C6–C8": 1.42, "Ti1–C10": 2.33, "C2–C10": 1.43, "C8–C10": 1.42, "Ti1–Cl12": 2.3, "Ti1–Cl13": 2.36, "Ti1–Cl14": 2.34}, "bader_charge_e": -0.86, "bader_charges_e": {"Ti1": 1.67, "C2": -0.15, "C4": -0.14, "C6": -0.14, "C8": -0.14, "C10": -0.14, "Cl12": -0.69, "Cl13": -0.74, "Cl14": -0.72}, "work_function_eV": {"the_layer_alone": 4.42, "with_it": 3.92}, "moment_of_the_cell_μB": 0.63, "wavenumbers_cm-1": "37 38 53 57 66 71 76 101 120 140 150 158 241 262 266 307 347 390 592 596 794 800 808 824 828 887 895 1002 1010 1053 1054 1120 1249 1353 1358 1420 1426 3127 3132 3142 3145 3153", "to_the_nearest_spectators_Å": ["H3–H(l) 2.41", "Cl12–H(l) 2.68", "Cl12–H(l) 2.96"], "structure_Å": "Ti1 0.00 0.00 3.28; C2 -0.54 1.19 5.19; H3 -0.94 2.20 5.07; C4 0.84 0.85 5.30; H5 1.68 1.54 5.28; C6 0.93 -0.56 5.37; H7 1.85 -1.14 5.42; C8 -0.39 -1.10 5.32; H9 -0.65 -2.15 5.32; C10 -1.30 -0.01 5.21; H11 -2.38 -0.09 5.12; Cl12 -1.88 0.48 2.04; Cl13 1.23 1.71 2.20; Cl14 0.56 -2.06 2.33; Al(s) -1.99 1.81 -0.26; Al(s) 0.73 1.84 -0.23; Al(s) 0.69 -2.42 -0.21; H(l) -0.52 4.15 3.72; H(l) -4.26 0.78 3.22; H(l) -4.39 -1.08 2.10"}, "doubts": ["Some of these results are doubtful; see the notes after them."], "notes_on_the_results": {"doubts": ["TiCpCl3* had the program's warning on its electronic state: unconfirmed state.", "TiCpCl3* on the clean face has a moment in r²SCAN+rVV10 that differs from rev-vdW-DF2's by over 2 μB, so that energy may include the slab's own magnetism."]}, "run_times": ["a search for a fragment's layers with the learned potential PET-MAD (214 atoms): 10,254 s on 16 vCPUs (AMD EPYC).", "anneals by molecular dynamics, and relaxations with a learned potential, and not DFT (136 atoms): 94 s on one shared H100.", "relaxations with a learned potential, and not DFT, 2 runs (136 to 150 atoms): 2 s each on one shared H100.", "rev-vdW-DF2 relaxation of a slab in our DFT code, 12 runs (136 to 150 atoms): 94 to 1,254 s each on 16 vCPUs (AMD EPYC, Intel Xeon).", "rev-vdW-DF2 single point on a slab in our DFT code, with a search for lower electronic states, 3 runs (136 atoms): 28 to 256 s each on 16 vCPUs (AMD EPYC).", "a search for a fragment's poses with the learned potential PET-MAD (98 atoms): 446 s on 16 vCPUs (AMD EPYC).", "a search for a fragment's poses among spectators with the learned potential PET-MAD (150 atoms): 777 s on 16 vCPUs (AMD EPYC).", "r²SCAN+rVV10 single point on a slab in our DFT code, with a search for lower electronic states (136 atoms): 172 s on 16 vCPUs (AMD EPYC).", "optB88-vdW single point on a slab in our DFT code, with a search for lower electronic states (136 atoms): 116 s on 16 vCPUs (Intel Xeon).", "RPBE single point on a slab in our DFT code, with a search for lower electronic states (136 atoms): 74 s on 16 vCPUs (Intel Xeon).", "rev-vdW-DF2 single point on a slab in our DFT code, with a search for lower electronic states (150 atoms): 141 s on 32 vCPUs (AMD EPYC).", "rev-vdW-DF2 force constants of an adsorbate by finite differences in our DFT code, 3 runs (150 atoms): 979 to 2,158 s each on 16 vCPUs (AMD EPYC, Intel Xeon).", "r²SCAN+rVV10 single point on a slab in our DFT code, with a search for lower electronic states (150 atoms): 1,431 s on 32 vCPUs (AMD EPYC).", "optB88-vdW single point on a slab in our DFT code, with a search for lower electronic states (150 atoms): 247 s on 32 vCPUs (Intel Xeon).", "RPBE single point on a slab in our DFT code, with a search for lower electronic states (150 atoms): 177 s on 32 vCPUs (Intel Xeon)."]}